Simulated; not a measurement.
{"fragment": "CH3CH(CH3)NC(CH2)NC(CH3)CH3", "formula": "C8H15N2", "face": "η₂-CuAl(001)", "about": "Part of a network of reactions for the thermal atomic layer deposition of CuAl on itself. The slab was cut from the crystal at rev-vdW-DF2's lattice (a = 12.064, b = 4.085, c = 6.914 Å), and is 11.3 Å thick, with its lowest 70% of atoms held and Al and Cu outermost. That cell is monoclinic, with β = 124.9°. In rev-vdW-DF2 it had the lowest surface energy of 43 endings of 6 low-index faces that aren't polar, each in its smallest cell, at chemical potentials midway between those of the film's equilibria with its two neighbouring solids. In rev-vdW-DF2's tests of this slab with Cl, CO and an adatom, a finer k-mesh than the energies' moved an energy of adsorption by up to 0.02 eV (1.6%), a wider cell (where the site was the same) by 0.01 eV (1.1%), and more held layers by 0.05 eV (3.6%), where the percentages are of those energies' mean size. The film is taken to be this form of the crystal, though it may grow in another, or be amorphous.", "method": "Plane-wave PAW DFT. rev-vdW-DF2 made the structures and vibrations, from starts that learned potentials proposed, and r²SCAN+rVV10, optB88-vdW and RPBE are single points on those structures. optB88-vdW is close kin to rev-vdW-DF2, so their agreement shows little, and RPBE has no dispersion, so it binds large fragments too weakly. A star marks what is adsorbed. Each fragment is alone in its cell on a clean face, where a film that grows is crowded and rough. Energies are electronic, with no zero-point energy unless they say so. The slab is Al72Cu66, with its lowest 96 atoms held, in a cell of 1.48 nm² by 30 Å, with a dipole correction. Its k-mesh is 2×2 shifted for structures and 3×3 shifted for energies, which are extrapolated from a Gaussian smearing of 0.2 eV. Each energy had a search for lower electronic states. rev-vdW-DF2's also tested for a magnet, and the other methods have spin only where it found one. Free molecules and solids were relaxed in rev-vdW-DF2 too, in cells and meshes of their own, and each method has one cutoff for them and the slab. Atoms count as bonded within 1.22 times the sum of their covalent radii plus 0.1 Å, and hollows of different stacking aren't told apart. Wavenumbers are with the slab held still, so by the reduced mass the stretch of a bond to one of its atoms is too low, by up to about half where that atom is much the lighter.", "search": "The learned potential PET-MAD relaxed 112 starts, which were made by docking it at random sites. It then tried 96 changes to the lowest. Another learned potential relaxed 144 more starts. DFT relaxed 4 of the proposed structures.", "known_errors": ["Against 9 binding energies of H, O and small molecules on Ru, Rh and Ir, derived from measurements, the mean absolute error was 0.33 eV (29% of the mean size) in rev-vdW-DF2, 0.49 (43%) in r²SCAN+rVV10, 0.33 (29%) in optB88-vdW and 0.29 (25%) in RPBE. In rev-vdW-DF2, all of them were too strong. RPBE's error is mostly that of NH₃ and two alkanes, which it binds too weakly or not at all. In rev-vdW-DF2, 7 differences between them of over 0.2 eV (0.61 on average) were 25% off, and 100% had the right sign. So rev-vdW-DF2 missed our pass mark (0.2 eV and 25%, with differences under 50% off and 85% right in sign). Trends between faces are barely tested. No measured case had a halogen, a precursor or a large ligand, or was on Mo or a compound.", "A random 75 early fragments were searched again, about three times as hard and from another seed. In rev-vdW-DF2 that found a state over 0.1 eV lower (3% of a mean formation energy) in 6 of them, by at most 0.8 eV. The larger ones among them had had about 50 to 65 starts on PET-MAD, where later ones have 112."], "formation_energy_eV": {"reaction": "8 CH4(g) + 2 NH3(g) → CH3CH(CH3)NC(CH2)NC(CH3)CH3* + 11.5 H2(g)", "rev-vdW-DF2": 5.89, "r²SCAN+rVV10": 6.92, "optB88-vdW": 5.57, "RPBE": 9.2, "range": "3.63 eV, 53% of their mean size (1.35 eV without RPBE)", "signs": "agree"}, "in_rev-vdW-DF2": {"bonded": "C to 1 Cu; N to 1 Al (×2); C to 1 Al", "bonds_to_the_slab_Å": {"C1–Cu(s)": [2.19], "N5–Al(s)": [1.89], "C6–Al(s)": [2.1], "N15–Al(s)": [1.94]}, "own_bonds_Å": {"C1–C4": 1.45, "C4–N5": 1.37, "N5–C6": 1.49, "C6–C7": 1.54, "C6–C11": 1.53, "C4–N15": 1.37, "N15–C16": 1.49, "C16–C18": 1.53, "C16–C22": 1.53}, "bader_charge_e": -2.0, "bader_charges_e": {"C1": -0.21, "C4": 0.86, "N5": -1.37, "C6": -0.21, "C7": 0.02, "C11": 0.02, "N15": -1.33, "C16": 0.34, "C18": 0.01, "C22": 0.02}, "work_function_eV": {"clean": 4.1, "with_it": 3.9}, "d_band_centre_of_the_bonded_atoms_when_clean_eV": -3.42, "largest_move_of_a_slab_atom_Å": 0.44, "poses_and_their_eV_above_it_on_the_structures_mesh": [["C to 1 Cu; N to 1 Al (×2); C to 1 Al", 0.0], ["C to 1 Al (×2); N to 1 Al; N to 1 Al and 1 Cu", 0.05], ["C to 1 Al; N to 1 Al (×2)", 0.38], ["C to 1 Al; N to 1 Al (×2)", 0.41]], "structure_Å": "C1 0.00 0.00 2.16; H2 -0.89 0.34 2.69; H3 0.32 -0.99 2.48; C4 1.06 0.99 2.06; N5 0.67 2.24 1.68; C6 1.24 3.56 2.06; C7 0.11 4.33 2.76; H8 -0.82 4.33 2.15; H9 0.40 5.37 2.95; H10 -0.14 3.85 3.72; C11 2.43 3.50 3.01; H12 2.18 2.91 3.91; H13 2.68 4.52 3.33; H14 3.33 3.05 2.56; N15 2.39 0.67 2.10; C16 2.85 -0.40 3.03; H17 2.60 -1.40 2.62; C18 4.37 -0.31 3.18; H19 4.89 -0.45 2.21; H20 4.66 0.67 3.58; H21 4.73 -1.10 3.86; C22 2.23 -0.26 4.42; H23 2.62 -1.05 5.08; H24 2.52 0.71 4.86; H25 1.14 -0.32 4.42; Cu(s) -0.91 -0.47 0.21; Al(s) -0.26 1.97 0.06; Al(s) 1.85 4.57 0.32; Al(s) 3.19 0.94 0.35"}, "run_times": ["a search for a fragment's poses with the learned potential PET-MAD (163 atoms): 1,541 s on 16 vCPUs (AMD EPYC).", "relaxations with a learned potential, and not DFT (163 atoms): 26 s on one shared H100.", "rev-vdW-DF2 relaxation of a slab, 5 runs (138 to 163 atoms): 83 to 844 s each on 16 vCPUs (AMD EPYC, Intel Xeon).", "rev-vdW-DF2 single point on a slab, with a search for lower electronic states, 4 runs (138 to 163 atoms): 58 to 1,073 s each on 16 vCPUs (AMD EPYC, Intel Xeon).", "r²SCAN+rVV10 single point on a slab, with a search for lower electronic states, 2 runs (138 to 163 atoms): 311 to 344 s each on 16 vCPUs (AMD EPYC).", "optB88-vdW single point on a slab, with a search for lower electronic states, 2 runs (138 to 163 atoms): 127 to 238 s each on 16 vCPUs (AMD EPYC, Intel Xeon).", "RPBE single point on a slab, with a search for lower electronic states, 2 runs (138 to 163 atoms): 123 to 166 s each on 16 vCPUs (AMD EPYC, Intel Xeon).", "rev-vdW-DF2 force constants of an adsorbate by finite differences in the DFT code, 5 runs (163 atoms): 1,018 to 3,268 s each on 16 vCPUs (AMD EPYC, Intel Xeon)."]}